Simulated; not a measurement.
{"formula": "AlPuF6", "space_group": "Fm-3m", "property": "magnetic ordering temperature, exchange couplings and magnons", "method": {"name": "r²SCAN+U (U = 1 eV on Pu) fit to collinear orders' energies, with a classical Monte Carlo", "program": "The DFT code and UppASD 6.0.2", "known_error": "Our tests had too few crystals with such spins to give its error."}, "notes": ["These values belong to the calculated collinear order, which may well not be the real one, and another order would have others.", "The couplings are from the energies of collinear orders, with the relaxed crystal held. 10 runs were made, in cells of up to 32 atoms. The k-meshes have 16 to 36 points. The order's distortion, which is averaged out of the structure, is left out of these runs too. It lowers the calculated order, so the model can understate that order's stability and its ordering temperature.", "The Curie–Weiss temperature is much rougher than an ordering temperature, and can have the wrong sign where couplings compete.", "With the same couplings, quantum spins S would have mean-field and Curie–Weiss temperatures (S + 1)/S times as large as these classical ones.", "With a U the couplings and magnons may still be too strong. Classical spins order too low, which can hide that in the temperature.", "The remaining notes are on the crystal's structure and ground state.", "With spin–orbit coupling a gap in r²SCAN+U is usually too narrow, so it needn't be nearer the real one than the gap without.", "r²SCAN+U can choose the wrong magnetic order, or give one to a crystal that really has none."], "caution": "The crystal's structure or ground state is in some doubt; see the notes after the results.", "values": {"curie_temperature_K": null}, "structure": {"cell": {"a": 8.204}, "sites": [["Al", "4a", 0, 0, 0], ["Pu", "4b", 0.5, 0.5, 0.5], ["F", "24e", 0.2202, 0, 0]], "relaxed_in": "r²SCAN+U (U = 1 eV on Pu)", "starting_structure": "a calculated one from the Alexandria database"}, "ground_state": {"method": "r²SCAN+U", "program": "dft", "energy_above_hull_meV_per_atom": 94, "magnetic_order": "ferromagnetic", "kind_of_order_is_decided_in_this_method": false}, "notes_on_the_results": {"notes": ["Because of the f moments of Pu, none of the figures below is given as a value.", "They are fitted to E = −Σ J e·e over pairs of unit vectors, so a positive J favours parallel spins. There are 2 couplings, out to 8.2 Å, which take in those of longer bonds. Of the couplings, 1 is too small to tell from none, and taken as none. The fit misses the energies by 0.01 meV per spin, where those energies span 0.23 meV per spin. The spins are Pu 5.0 μB, by the orders' net moments. Spin–orbit coupling is left out, and the functional describes the f moments of Pu badly, so what follows may be far from the truth.", "The chief couplings in meV, each with the first atom's number of such neighbours: Pu–Pu +0.03 (12 at 5.80 Å).", "All of one atom's couplings add up to: Pu +0.31 meV.", "In the model this order is stable against every small turn, so no spiral, canting or other order lies lower.", "In a classical Monte Carlo (UppASD) it orders at 0.96 K, against 1.2 K in mean field. The Curie–Weiss temperature is +1.2 K for these classical spins.", "Magnons, by UppASD's linear spin-wave theory without anisotropy: their band is 0.17 meV wide, and the stiffness D of ħω = Dq² is 0.70 meV Å². That is an exchange stiffness A of 0.01 pJ/m.", "The remaining notes are on the crystal's structure and ground state.", "The ground state's moments on plutonium are the spins alone, without the orbital moments that spin–orbit coupling brings. The real moments on plutonium, and their order, may be quite different, or they may vanish.", "The magnetic order is undecided, since the lowest states are too close to rank with confidence.", "An order of the f orbitals strains the crystal by up to 0.5% and shifts atoms by up to 0.01 Å, which is averaged out in the structure that is given."]}, "run_times": {"this_property": ["r²SCAN+U single point, 8 runs (spin-polarised): from 40 s (16 atoms, 36 k-points) to 2.0 min (32 atoms, 16 k-points) on 4 vCPUs (Intel Xeon), summing to 9.4 min.", "r²SCAN+U single point, 2 runs (32 atoms, 16 k-points, spin-polarised): 38 to 55 s each on 16 vCPUs (Intel Xeon).", "UppASD, classical Heisenberg Monte Carlo temperature scan with the model's ground state and spin waves (1 spin and 6 couplings per cell, supercells of some thousands of spins): 20 s on 16 vCPUs (Intel Xeon).", "Together these used 68 vCPU-minutes."]}}